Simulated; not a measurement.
{"formula": "Zr2TeSe2", "space_group": "C2/c", "property": "orbital make-up of the electronic states", "method": {"name": "r²SCAN, with Löwdin's projections of the states", "program": "our DFT code", "known_error": "In our tests on 61 crystals, our DFT code and VASP agreed within 0.05 eV on a centre and 1 point on a share nine times in ten, but another choice of orbitals often changes a share by 10 to 60% of itself, and typically moves a centre by 0.1 eV, or by 0.3 for an early metal's d and 0.7 for a metal's p."}, "notes": ["Our DFT code projects the states on free atoms' orbitals, made orthogonal by Löwdin's method, and our own script averages over energy, so counts and shares are approximate.", "A shell's centre is the mean energy of the middle 80% of its filled states, over all its element's atoms, and its marks are the means around their 10% and 90% points. Its count includes its share of the bonds, so a formally empty shell has one too.", "Energies are from the Fermi level, and states are counted down to −17 eV. A shell may have gaps between its marks, so its centre is a mean and needn't be a level. Weight in a distant band can pull a mark far out, and the centre too.", "Densities of states are of both spins, and are converged to about 5%, except beside narrow peaks and in dips. Those at the Fermi level are averaged over about 0.1 eV, so beside a steep edge they take in its tail.", "The rest of the states lies in shells that aren't named, such as most elements' outer s, or in no orbital, as between the atoms. Most metals' empty p shells aren't projected on, so their neighbours' counts and shares take in part of that weight.", "These states are calculated without spin–orbit coupling, which would split Se 4p and Te 5p."], "values": {"filled_shells": {"Zr 4d": {"electrons_per_atom": 3.0, "centre_eV": -3.29, "lower_mark_eV": null, "upper_mark_eV": -0.3}, "Te 5s": {"electrons_per_atom": 1.7, "centre_eV": -11.88, "lower_mark_eV": -12.1, "upper_mark_eV": -10.0}, "Te 5p": {"electrons_per_atom": 4.4, "centre_eV": -3.39, "lower_mark_eV": -5.4, "upper_mark_eV": -1.9}, "Se 4p": {"electrons_per_atom": 4.5, "centre_eV": -4.29, "lower_mark_eV": -5.7, "upper_mark_eV": -2.3}}, "states_at_the_fermi_level_per_eV_per_atom": 0.57, "mean_states_per_eV_per_atom_in_ranges_from_the_fermi_level": {"−1.5 to 0 eV": 0.27, "−0.3 to 0 eV": 0.52, "0 to 0.3 eV": 0.51, "0 to 1.5 eV": 0.75}, "shares_at_the_fermi_level_percent": {"Zr 4d": 80, "Se 4p": 9, "Te 5p": 6, "the rest": 4}, "states_at_the_fermi_level_per_eV_per_atom_of_its_element": {"Zr 4d": 1.14, "Te 5s": 0.003, "Te 5p": 0.18, "Se 4p": 0.13}}, "structure": {"cell": {"a": 6.787, "b": 11.606, "c": 6.767, "beta": 111.28}, "sites": [["Zr", "8f", 0.2282, 0.0856, 0.5018], ["Te", "4e", 0, 0.5989, 0.25], ["Se", "4e", 0, 0.2537, 0.25], ["Se", "4e", 0, 0.9096, 0.25]], "relaxed_in": "r²SCAN", "starting_structure": "a calculated one from the Alexandria database"}, "ground_state": {"method": "r²SCAN", "program": "our DFT code", "energy_above_hull_meV_per_atom": 86, "magnetic_order": "none"}, "notes_on_the_results": {"notes": ["Part of Zr 4d lies far down, among the s bands, which pull its lower mark down to −8.5 eV, so that isn't given as a value.", "Within 1.5 eV of the Fermi level the density of states, per eV and atom and averaged over about 0.1 eV, is highest (1.22) at the upper end of that range. Within 1.5 eV of the Fermi level it is lowest (0.074) at −1.40 eV."]}, "run_times": {"this_property": ["Our DFT code, r²SCAN single point with density of states (10 atoms, 294 k-points, 1,584-point k-mesh for the density of states): 68 s on 16 vCPUs (Intel Xeon)."]}}